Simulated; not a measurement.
{"formula": "C6H2N3O7Tl", "space_group": "P2_1/c", "property": "orbital make-up of the electronic states", "method": {"name": "r²SCAN+rVV10, with Löwdin's projections of the states", "program": "our DFT code", "known_error": "In our tests on 61 crystals, our DFT code and VASP agreed within 0.05 eV on a centre and 1 point on a share nine times in ten, but another choice of orbitals often changes a share by 10 to 60% of itself, and typically moves a centre by 0.1 eV, or by 0.3 for an early metal's d and 0.7 for a metal's p."}, "notes": ["Our DFT code projects the states on free atoms' orbitals, made orthogonal by Löwdin's method, and our own script averages over energy, so counts and shares are approximate.", "A shell's centre is the mean energy of the middle 80% of its filled states, over all its element's atoms, and its marks are the means around their 10% and 90% points. Its count includes its share of the bonds, so a formally empty shell has one too.", "What a shell has below the lowest energy that is counted, as in the 2s bands of N, O and F, is left out, so its count can be short.", "Energies are from the valence-band top, and states are counted down to −12 eV, or −17 for Tl 6s. A shell may have gaps between its marks, so its centre is a mean and needn't be a level. Weight in a distant band can pull a mark far out, and the centre too.", "The shares of the highest filled and the lowest empty state are means over any states that are degenerate with them. Those within 0.3 eV can differ, since a flatter band nearby can outweigh that state.", "The rest of the states lies in shells that aren't named, such as most elements' outer s, or in no orbital, as between the atoms.", "These states are calculated without spin–orbit coupling, which would split Tl 6p.", "The remaining notes are on the crystal's structure and ground state.", "The gap in r²SCAN+rVV10 is typically 20 to 30% too narrow, by our tests."], "caution": "The crystal's structure or ground state is in some doubt; see the notes after the results.", "values": {"filled_shells": {"Tl 6s": {"electrons_per_atom": 1.9, "centre_eV": -2.3, "lower_mark_eV": -5.6, "upper_mark_eV": -0.6}, "Tl 6p": {"electrons_per_atom": 0.5, "centre_eV": -4.97, "lower_mark_eV": -9.3, "upper_mark_eV": -1.1}, "C 2p": {"electrons_per_atom": 2.5, "centre_eV": -5.14, "lower_mark_eV": -9.0, "upper_mark_eV": -1.0}, "O 2p": {"electrons_per_atom": 4.4, "centre_eV": -3.51, "lower_mark_eV": -8.3, "upper_mark_eV": -0.9}, "N 2p": {"electrons_per_atom": 1.9, "centre_eV": -7.83, "lower_mark_eV": -8.8, "upper_mark_eV": -6.4}, "H 1s": {"electrons_per_atom": 0.6, "centre_eV": -5.98, "lower_mark_eV": -8.6, "upper_mark_eV": -4.4}}, "shares_within_0.3_eV_of_the_valence_band_top_percent": {"O 2p": 47, "C 2p": 40, "Tl 6s": 8, "N 2p": 1, "Tl 6p": 1, "the rest": 2}, "shares_within_0.3_eV_of_the_conduction_band_bottom_percent": {"O 2p": 42, "C 2p": 27, "N 2p": 26, "Tl 6p": 2, "the rest": 3}, "shares_of_the_highest_filled_state_percent": {"C 2p": 54, "O 2p": 41, "N 2p": 2, "Tl 6s": 1, "Tl 6p": 1, "the rest": 1}, "shares_of_the_lowest_empty_state_percent": {"O 2p": 42, "N 2p": 27, "C 2p": 25, "Tl 6p": 4, "the rest": 3}}, "structure": {"cell": {"a": 3.69, "b": 15.983, "c": 14.867, "beta": 87.6}, "sites": [["Tl", "4e", 0.022, 0.0337, 0.1851], ["C", "4e", 0.2694, 0.6466, 0.9563], ["C", "4e", 0.272, 0.7154, 0.9004], ["C", "4e", 0.3905, 0.6545, 0.0432], ["C", "4e", 0.4165, 0.7035, 0.4257], ["C", "4e", 0.4817, 0.2017, 0.9807], ["C", "4e", 0.5049, 0.731, 0.0765], ["O", "4e", 0.0543, 0.7353, 0.2663], ["O", "4e", 0.0282, 0.6316, 0.7926], ["O", "4e", 0.1825, 0.0748, 0.9877], ["O", "4e", 0.2388, 0.5184, 0.0773], ["O", "4e", 0.4453, 0.6415, 0.3754], ["O", "4e", 0.4811, 0.1082, 0.8643], ["O", "4e", 0.5191, 0.5914, 0.1761], ["N", "4e", 0.1122, 0.7032, 0.8133], ["N", "4e", 0.3829, 0.5832, 0.1017], ["N", "4e", 0.3741, 0.1231, 0.9423], ["H", "4e", 0.1691, 0.5874, 0.9327], ["H", "4e", 0.4144, 0.237, 0.3545]], "relaxed_in": "r²SCAN+rVV10", "starting_structure": "a measured one from the Crystallography Open Database"}, "ground_state": {"method": "r²SCAN+rVV10", "program": "our DFT code", "energy_above_hull_meV_per_atom": 659, "magnetic_order": "none"}, "notes_on_the_results": {"notes": ["The remaining notes are on the crystal's structure and ground state.", "The crystal's relaxation moved far from the starting structure.", "Its volume ends 9% smaller and its cell's a ends 7% shorter than in the measured structure from which it began."]}, "run_times": {"this_property": ["Our DFT code, r²SCAN+rVV10 single point with density of states (76 atoms, 63 k-points, 240-point k-mesh for the density of states): 5.5 min on 16 vCPUs (AMD EPYC)."]}}